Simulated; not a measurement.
{"formula": "SnSe", "space_group": "Cmcm", "property": "dielectric response", "method": {"name": "r²SCAN perturbation theory for the field, and r²SCAN+rVV10 finite displacements for the vibrations, at 0 K", "program": "dft", "known_error": "In our tests against measurements, in r²SCAN, electronic permittivities of main-group and closed-shell compounds were typically 4% too high (65 crystals)."}, "notes": ["The indices and the reflectance, at normal incidence, hold well below the gap and above the vibrations, and the polarisability is by Clausius and Mossotti's relation. A single permittivity is a mean over directions, and the single index and the reflectance follow from the mean electronic permittivity. The principal indices are listed lowest first, and the birefringence is their spread.", "Tensors have x along a and y in the plane of a and b, and a Born tensor is that of the atom at its site's listed position, with a row for each direction of the field.", "The listed frequencies are harmonic, at Γ and transverse, with each degenerate set given once, and a negative one is imaginary. Stability away from Γ wasn't calculated.", "The values leave out spin–orbit coupling.", "The remaining notes are on the crystal's structure and ground state.", "A real form can lie above another if it is made at high pressure or temperature. DFT can also misrank two forms, as r²SCAN puts rutile above anatase, and hcp Co above bcc."], "caution": "Some of these results are doubtful; see the notes after them.", "structure": {"cell": {"a": 4.249, "b": 11.787, "c": 4.224}, "sites": [["Sn", "4c", 0, 0.1252, 0.25], ["Se", "4c", 0, 0.3547, 0.25]], "relaxed_in": "r²SCAN+rVV10", "starting_structure": "a measured one from the Crystallography Open Database"}, "values": {"static_permittivity": null, "electronic_permittivity": 22.0, "ionic_permittivity": null, "refractive_index": 4.69, "principal_refractive_indices": [3.725, 4.954, 5.246], "birefringence": 1.521, "reflectance_below_the_gap": 0.42, "electronic_polarisability_Å3_per_formula_unit": 11.0, "static_permittivity_tensor": null, "electronic_permittivity_tensor": [[24.5, 0, 0], [0, 13.9, 0], [0, 0, 27.5]], "born_charges_e": [{"site": "Sn", "mean": 4.91, "tensor": [[5.75, 0, 0], [0, 3.06, 0], [0, 0, 5.92]]}, {"site": "Se", "mean": -4.91, "tensor": [[-5.75, 0, 0], [0, -3.06, 0], [0, 0, -5.92]]}], "infrared_active_frequencies_cm-1": [-66, -49, 157], "permittivity_that_each_adds": null, "other_optical_frequencies_cm-1": [-19, 29, 72, 104, 104, 170], "highest_polar_longitudinal_frequency_cm-1": 195}, "measured": ["Measured on SnSe (Pnma): electronic permittivity 16 (single crystal, along c, 295 K, far-infrared reflectance).", "Measured on SnSe (Pnma): electronic permittivity 18 (single crystal, along b, 295 K, far-infrared reflectance).", "Measured on SnSe (Pnma): refractive index 3.595 (long-wavelength limit, n infinity).", "Measured on SnSe (Pnma): refractive index 3.8 (at 589 nm)."], "ground_state": {"method": "r²SCAN+rVV10", "program": "dft", "energy_above_hull_meV_per_atom": 20, "magnetic_order": "none"}, "notes_on_the_results": {"notes": ["Light that passes straight through the layers has indices of 4.954 and 5.246, which differ by 0.292.", "The static permittivity is too unsure to count as a result. A vibration at Γ is imaginary, at 66i cm⁻¹, so in r²SCAN+rVV10 the crystal would distort, unless zero-point motion or heat holds it. The ions' response holds only at a minimum. Moving the atoms along the vibration at 66i cm⁻¹ would lower the space group to Cmc2_1. From the electrons and the real vibrations alone, the static permittivity would be 24.5 along a, 21.3 along b and 27.5 along c, with a mean of 24.5.", "The lowest optical vibration's kinetic energy is 60% Se and 40% Sn, and the highest one's 64% Se and 36% Sn.", "With so narrow a gap the electronic permittivity can be far off.", "The structure's symmetry forbids piezoelectricity.", "The remaining notes are on the crystal's structure and ground state.", "The crystal lies 20 meV per atom above another structure of this formula, one from the Materials Project in space group Pnma.", "In r²SCAN+rVV10, a gap as narrow as this crystal's is often half the real one, or less."]}, "run_times": {"this_property": ["r²SCAN+rVV10 finite-difference Γ-point phonons with their ground state (4 atoms, 420 k-points): 31 s on 16 vCPUs (AMD EPYC).", "r²SCAN DFPT permittivity and Born charges with their ground state (4 atoms, 420 k-points, 2,240-point k-mesh for the field's response in a reduced basis): 7.8 min on 16 vCPUs (AMD EPYC).", "Together these used 2.2 vCPU-hours."]}}